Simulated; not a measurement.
{"material": "amorphous Al₈₆Hf₁₄ oxynitride with 26% N", "family": "amorphous high-κ oxides", "design": {"base": "Al", "second": "Hf", "second_percent": 14, "third": null, "third_percent": 0, "fourth": null, "fourth_percent": 0, "nitrogen": 26}, "nominal_atomic_percent": {"Al": 35.99, "Hf": 5.86, "N": 15.12, "O": 43.03}, "method": "One cell of this glass, which learned potentials quenched from the melt and DFT then relaxed. One cell's values scatter about the glass's. Springs kept the hot anions from pairing. So fast a quench leaves more disorder than a real glass has, and the composition may really crystallise or unmix. VASP then calculated the cells in r²SCAN+rVV10 at one k-point, without spin. A cell counts as relaxed if no force is over 0.15 eV/Å. A learned potential proposes how the ions follow a strain or a field, and directions in which it slides are pinned. That can leave one cell's modulus a fifth too high. The moduli are Voigt's averages, an upper bound. Neighbours are counted within 1.32 times the cation's usual distance to its three nearest anions, and their means are over the cations. The mean bond length averages each kind of bond's median. The formation energy is from the elements' crystals and molecules, whose runs had their own cutoff and k-meshes, with no correction. The electrons' responses are plain r²SCAN's. The spectrum is of independent electrons on a finer mesh, with the empty bands raised by HSE06's shift. Tauc's line is fitted where α is 30,000 to 200,000 per cm, and no gap is given where it ends well below the cells' lowest transitions. The index is at 633 nm, from ε∞ in a finite field, with that spectrum's dispersion.", "check_against_measurements": {"summary": "Against measurements on dense films and bulk glasses of oxides and oxynitrides, this method's mean error, and its root-mean-square error in a change, were: density 1% low and 5% (45 cases); Young's modulus 18% low and 21% (29 cases); index 1% high and 3% (34 cases); dielectric constant κ 3% low and 37% (76 cases); Tauc gap 13% low and 23% (31 cases, and 1 with no value). Over amorphous materials of all sorts, they were 1% high and 2% for 50 bond lengths, and 1% high and 13% for 53 coordination numbers. No formation energy or thermal conductivity was compared.", "properties": {"density": {"bar": "met", "least_change_taken_as_resolved": "12%"}, "Young's modulus": {"bar": "missed, with an error in a change of 21% (23% among films), against a bar of 11% and 64% for predicting no change", "least_change_taken_as_resolved": "26%"}, "refractive index": {"bar": "missed, with an error in a change of 4.1% among films, against a bar of 3.5% and 19% for predicting no change", "least_change_taken_as_resolved": "7%"}, "dielectric constant κ": {"bar": "missed, with an error in a change of 37% (45% among films), against a bar of 15% and 90% for predicting no change", "least_change_taken_as_resolved": "57%"}, "Tauc gap": {"bar": "missed, with an error in a change of 23%, against a bar of 9% and 39% for predicting no change", "least_change_taken_as_resolved": "26%"}, "mean bond length": {"bar": "missed, with an error in a change of 2.7% among films, against a bar of 2% and 22% for predicting no change", "least_change_taken_as_resolved": "4%"}, "mean coordination number": {"bar": "missed, with an error in a change of 13% (15% among films), against a bar of 10% and 69% for predicting no change", "least_change_taken_as_resolved": "17%"}}}, "atoms_in_the_cell": {"Al": 37, "Hf": 5, "N": 15, "O": 43}, "density_g_per_cm3": 4.212, "youngs_modulus_gpa": 188.401, "mean_coordination": 4.619, "mean_bond_length_angstrom": 1.879, "formation_energy_ev_per_atom": -2.767, "static_dielectric_constant": 10.463, "refractive_index": 1.861, "tauc_gap_ev": 5.069, "bulk_modulus_gpa": 154.109, "shear_modulus_gpa": 72.672, "electronic_dielectric_constant": 3.38, "hse06_gap_between_levels_at_gamma_ev": 4.523, "failures": [], "structure_from_the_learned_potential": {"cubic_cell_side_angstrom": 10.329, "positions_angstrom": {"Al": [[0.891, 4.95, 3.697], [2.299, 7.723, 0.06], [4.248, 8.711, 6.814], [7.36, 5.832, 9.097], [4.633, 6.396, 4.579], [1.196, 8.834, 7.763], [1.738, 7.849, 3.135], [4.517, 8.477, 2.104], [3.538, 4.787, 10.076], [8.661, 9.213, 6.668], [0.798, 4.038, 6.646], [5.21, 7.378, 9.591], [8.93, 8.417, 3.772], [1.936, 10.176, 0.867], [3.819, 3.788, 2.636], [6.715, 7.258, 6.354], [6.267, 4.084, 0.673], [0.533, 5.359, 1.136], [4.932, 1.156, 1.44], [0.696, 10.31, 4.866], [6.432, 9.769, 8.772], [8.535, 3.503, 2.417], [8.412, 1.149, 4.388], [10.168, 5.988, 8.901], [6.665, 6.376, 2.048], [8.25, 3.535, 7.904], [3.535, 10.252, 9.113], [7.006, 9.323, 1.759], [3.319, 3.828, 5.258], [4.716, 5.391, 7.505], [7.616, 1.508, 10.223], [0.925, 3.596, 9.601], [2.84, 1.189, 6.256], [9.582, 6.444, 6.286], [9.874, 0.747, 2.049], [2.206, 6.617, 5.87], [1.63, 2.017, 3.326]], "Hf": [[5.154, 2.467, 7.703], [4.95, 0.765, 4.366], [6.422, 3.762, 4.818], [10.21, 1.252, 7.801], [9.321, 8.81, 9.964]], "N": [[0.409, 8.734, 4.016], [9.728, 9.568, 8.148], [4.613, 2.544, 5.61], [5.45, 10.052, 2.561], [0.622, 5.485, 5.454], [2.251, 3.712, 3.62], [4.765, 8.985, 8.606], [8.453, 7.712, 5.543], [7.093, 4.59, 2.293], [6.042, 6.534, 8.016], [1.972, 9.271, 9.416], [4.358, 4.046, 8.649], [2.697, 8.57, 1.704], [3.599, 5.463, 6.111], [7.631, 9.905, 0.036]], "O": [[2.319, 0.843, 4.45], [2.891, 7.144, 4.292], [8.777, 2.002, 1.359], [6.275, 6.021, 0.263], [0.764, 6.834, 10.309], [9.268, 0.285, 5.738], [4.082, 10.179, 5.894], [8.629, 1.979, 8.826], [9.874, 4.601, 10.149], [8.408, 10.133, 3.026], [9.699, 3.017, 6.846], [6.754, 0.994, 4.934], [0.303, 7.198, 7.553], [3.522, 1.23, 7.933], [10.104, 4.287, 2.478], [7.848, 7.761, 2.4], [6.868, 3.349, 6.796], [1.353, 0.105, 6.639], [1.103, 6.294, 2.545], [7.265, 4.067, 9.396], [6.446, 5.674, 5.344], [0.069, 9.688, 1.069], [8.172, 2.903, 4.074], [3.585, 6.585, 9.879], [2.029, 2.868, 6.242], [5.191, 7.818, 5.636], [10.265, 1.375, 3.768], [2.584, 8.037, 6.891], [1.04, 1.948, 9.173], [6.232, 1.169, 8.77], [5.21, 7.02, 2.937], [4.492, 4.269, 1.114], [3.619, 0.628, 0.397], [1.114, 4.735, 8.231], [6.201, 2.212, 0.775], [1.353, 1.298, 1.754], [8.656, 6.963, 9.563], [8.777, 5.365, 7.623], [7.081, 9.024, 7.319], [4.302, 2.095, 2.794], [4.671, 4.598, 3.932], [5.65, 8.311, 0.742], [1.978, 4.353, 0.48]]}}, "structure_relaxed_by_dft": {"cubic_cell_side_angstrom": 10.321, "positions_angstrom": {"Al": [[0.883, 4.952, 3.691], [2.294, 7.722, 0.064], [4.25, 8.692, 6.814], [7.344, 5.816, 9.086], [4.636, 6.385, 4.575], [1.199, 8.836, 7.757], [1.74, 7.847, 3.133], [4.519, 8.469, 2.104], [3.526, 4.78, 10.073], [8.657, 9.206, 6.665], [0.797, 4.036, 6.636], [5.207, 7.366, 9.59], [8.93, 8.406, 3.766], [1.932, 10.178, 0.863], [3.811, 3.783, 2.638], [6.713, 7.25, 6.345], [6.249, 4.074, 0.666], [0.515, 5.367, 1.136], [4.933, 1.157, 1.445], [0.711, 10.301, 4.871], [6.438, 9.748, 8.769], [8.518, 3.497, 2.411], [8.41, 1.145, 4.391], [10.145, 5.984, 8.89], [6.657, 6.364, 2.045], [8.239, 3.528, 7.88], [3.536, 10.25, 9.109], [7.013, 9.306, 1.746], [3.317, 3.824, 5.253], [4.7, 5.386, 7.513], [7.619, 1.507, 10.206], [0.913, 3.591, 9.602], [2.848, 1.2, 6.256], [9.572, 6.444, 6.283], [9.867, 0.745, 2.055], [2.206, 6.615, 5.86], [1.628, 2.018, 3.322]], "Hf": [[5.164, 2.463, 7.697], [4.935, 0.753, 4.365], [6.415, 3.759, 4.782], [10.204, 1.263, 7.772], [9.342, 8.785, 9.956]], "N": [[0.414, 8.725, 4.022], [9.724, 9.569, 8.145], [4.594, 2.531, 5.611], [5.457, 10.045, 2.556], [0.623, 5.49, 5.451], [2.242, 3.715, 3.622], [4.761, 8.972, 8.608], [8.446, 7.704, 5.53], [7.069, 4.573, 2.304], [6.028, 6.53, 8.009], [1.97, 9.274, 9.415], [4.354, 4.035, 8.651], [2.699, 8.573, 1.706], [3.599, 5.459, 6.106], [7.646, 9.895, 0.031]], "O": [[2.333, 0.848, 4.443], [2.893, 7.135, 4.281], [8.774, 2.001, 1.356], [6.265, 6.0, 0.264], [0.738, 6.852, 10.302], [9.263, 0.288, 5.741], [4.077, 10.161, 5.901], [8.633, 1.986, 8.811], [9.851, 4.605, 10.142], [8.408, 10.123, 3.024], [9.682, 3.022, 6.816], [6.746, 0.984, 4.919], [0.288, 7.203, 7.554], [3.529, 1.233, 7.93], [10.078, 4.298, 2.476], [7.856, 7.742, 2.395], [6.857, 3.351, 6.771], [1.365, 0.11, 6.634], [1.088, 6.301, 2.541], [7.254, 4.049, 9.381], [6.45, 5.669, 5.33], [0.073, 9.679, 1.079], [8.172, 2.892, 4.067], [3.576, 6.577, 9.885], [2.021, 2.862, 6.237], [5.192, 7.811, 5.623], [10.264, 1.368, 3.773], [2.58, 8.029, 6.886], [1.05, 1.948, 9.154], [6.244, 1.159, 8.756], [5.209, 7.008, 2.935], [4.48, 4.261, 1.117], [3.621, 0.636, 0.402], [1.091, 4.728, 8.225], [6.199, 2.207, 0.771], [1.349, 1.31, 1.747], [8.625, 6.961, 9.547], [8.763, 5.361, 7.618], [7.079, 9.004, 7.313], [4.312, 2.096, 2.802], [4.655, 4.597, 3.934], [5.662, 8.295, 0.748], [1.96, 4.366, 0.485]]}}, "run_times": ["melt and quench on the learned potential PET-MAD-S 1.6 (with VASP's single points, to correct its pressure), 6 runs (98 to 103 atoms): 4,497 to 4,785 s each on 4 vCPUs (AMD EPYC).", "r²SCAN+rVV10 relaxation in VASP, 6 runs (98 to 103 atoms): 131 to 346 s each on 16 vCPUs (AMD EPYC, Intel Xeon).", "r²SCAN response to a field in VASP, 4 runs (98 to 100 atoms): 561 to 904 s each on 16 vCPUs (AMD EPYC, Intel Xeon).", "r²SCAN+rVV10 force constants in VASP, 4 runs (98 to 100 atoms): 369 to 542 s each on 16 vCPUs (AMD EPYC, Intel Xeon).", "r²SCAN+rVV10 elastic constants in VASP, 6 runs (98 to 103 atoms): 464 to 977 s each on 16 vCPUs (AMD EPYC, Intel Xeon).", "HSE06 levels in VASP, 4 runs (98 to 100 atoms): 99 to 140 s each on 16 vCPUs (AMD EPYC, Intel Xeon).", "r²SCAN optical spectrum in VASP, 4 runs (98 to 100 atoms): 264 to 333 s each on 16 vCPUs (Intel Xeon)."]}